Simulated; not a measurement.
{"formula": "CdZn4O5", "space_group": "I-4m2", "property": "point defect", "of": {"defect": "F on O's site", "site": ["O", "4f", 0, 0.5, 0.0615]}, "method": {"name": "r²SCAN supercell at one k-point, searched from several starting structures in PBEsol, relaxed in VASP, given its energies by single points in our DFT code, corrected for its size, and set against HSE06's band edges", "program": "VASP 6.6.1 for the supercells' structures, with our DFT code for their energies, our DFT code for the band edges and the permittivity, and pydefect 0.10.1 for the correction", "known_error": "Twenty donors' levels were 0.15 eV from measured ones on average, but the seven deeper than 0.1 eV were 0.4 off and the worst 1.4; formation energies were 0.5 eV off for Schottky and Frenkel pairs, nearly all in halides, and a like calculation of neutral oxygen vacancies was 0.8 eV off. All those tests but the oxygen vacancies' had VASP's energies for the supercells, and not our DFT code's. The cells weren't relaxed again in our DFT code, which would usually change the energies only slightly."}, "notes": ["Charges from +1 to −1 were calculated, in a supercell of 90 atoms whose images lie 9.8 Å apart. There, at one mean-value k-point, away from Γ, VASP relaxed twelve defect structures with PBEsol, and then, with r²SCAN, the best at each charge that the defect held. A relaxation stops, often at its first step in the second functional, once it is predicted to gain under 4 meV more in the first or 8 meV in the second, and that gain is counted. One that runs out of steps may have up to 50 meV left. The size correction (after Kumagai and Oba) uses a static permittivity of 10.1 to 10.4 by axis. Of three sites it is on the one that is lowest at a charge of +1, by 0.08 and 0.10 eV in PBEsol. Its other charges were started only there, and on another site its levels may differ.", "Only the nearest neighbours are listed, so longer bonds may be left out.", "The remaining notes are on the crystal's structure and ground state.", "The gap of an oxide of Zn, Cd, In or tetravalent Sn in r²SCAN is often half the real one."], "caution": "Some of these results are doubtful; see the notes after them.", "structure": {"cell": {"a": 3.276, "c": 23.46}, "sites": [["Cd", "2a", 0, 0, 0], ["Zn", "4e", 0, 0, 0.2028], ["Zn", "4e", 0, 0, 0.3914], ["O", "2c", 0, 0.5, 0.25], ["O", "4f", 0, 0.5, 0.0615], ["O", "4f", 0, 0.5, 0.6557]], "relaxed_in": "r²SCAN", "starting_structure": "a calculated one, made by putting other elements into a structure from the Materials Project or the Crystallography Open Database and relaxing it with the learned potential PET-OMat"}, "values": {"host_band_gap_eV": 1.89, "stable_charges": [1, 0], "further_charges_may_be_stable": true, "transition_levels": [{"charges": "+1/0", "above_valence_band_eV": 1.86, "below_conduction_band_eV": 0.02, "kind": "shallow donor"}], "formation_energy_with_fermi_level_at_valence_band_top_eV": {"+1": -1.6, "0": 0.26}, "formation_energy_with_fermi_level_in_mid_gap_eV": -0.66, "growth_for_these_energies": {"favours_the_defect": "most", "chemical_potentials_from_elements_at_0_K_eV": {"F": -3.75, "O": -2.51}, "in_equilibrium_with": ["the phases into which the crystal would decompose, in its place", "elemental Cd", "solid CdO from the Materials Project", "solid Cd₄OF₆ from the Materials Project"]}}, "ground_state": {"method": "r²SCAN", "program": "our DFT code", "energy_above_hull_meV_per_atom": 38, "magnetic_order": "none"}, "notes_on_the_results": {"notes": ["Aligned by the mean electrostatic potential, HSE06's valence-band top lies 0.86 eV below r²SCAN's, and its conduction-band bottom 0.31 eV above r²SCAN's, whose gap is 0.72 eV with the supercell's settings. Unless it is said below, a deep level stays put while those edges move, so its depth changes by that edge's shift.", "The formation energies and levels are from single points in our DFT code with r²SCAN, at the same k-point, on the structures that VASP relaxed: the perfect cell's and the defect's at a charge of +1. The elements' energies are our DFT code's too, as the chemical potentials are. The structures, the spins, the orbitals that decide which states count and the band masses are VASP's. So are r²SCAN's own gap and band edges above.", "The level (+1/0) is shallow: no deeper state of its electron was found by a search that began in PBEsol, and a hydrogen-like model with a calculated band mass of 0.17 free-electron masses binds it by roughly 0.021 eV.", "At a charge of +1, it has 2 Zn at 2.16 Å and 2 Cd at 2.35 Å, where O had 2 Zn at 1.97 Å and 2 Cd at 2.18 Å.", "These energies put the crystal 38 meV per atom above its competing phases of other formulas, so it is taken as level with them, which narrows the chemical potentials' range or fixes them.", "At a charge of −1 the extra electrons spread widely from each of the search's usual starting structures that settled in PBEsol, whose conduction band lies too low. So four distorted starting structures were relaxed again at a k-point where that band lies 0.96 eV higher. None gave a settled structure with those electrons localised in the gap. A DX centre isn't ruled out.", "F₂ and O₂ are taken as no richer than at 1000 K and 1 bar, and all else is at 0 K. With the Fermi level less than 1.60 eV above the valence-band top its energy is below zero, so it would form until it had pushed the Fermi level back."]}, "run_times": {"this_property": ["Our DFT code, r²SCAN single point (10 atoms, 81 k-points): 4 s on 4 vCPUs (Intel Xeon 6975P-C).", "Our DFT code, HSE06 single point (10 atoms, 144 k-points): 15 min on 16 vCPUs (AMD EPYC).", "Our DFT code, r²SCAN single point with band energies (10 atoms, 243 k-points, bands at 4 k-points): 8 s on 4 vCPUs (AMD EPYC 9R45).", "Our DFT code, r²SCAN DFPT Γ-point phonons, permittivity and Born charges with their ground state (10 atoms, 288 k-points, 1,944-point k-mesh for the density and further k-points of its own for the field's response): 9.3 min on 4 vCPUs (Intel Xeon 6975P-C).", "pydefect, finite-size charge corrections, 11 runs: 2 to 3 s each on 4 vCPUs (AMD EPYC), summing to 29 s.", "Our DFT code, r²SCAN single point, 2 runs (90 atoms, 1 k-point): 33 s (charged cell) and 41 s on 4 vCPUs (Intel Xeon).", "Its runs, timed or not, include those on the perfect crystal, and any on an element, but not those behind its hull of competing phases."]}}